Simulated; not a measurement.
{"series": "MoO2Cl2* + Al* → MoO2Cl* + AlCl*, on the clean faces of conductors", "what_changes": "the face", "about": "These values are gathered from the members' own records, and the series may have further members that aren't given here. A pair of members is compared in the methods that have both. The methods disagree on it if two put it in opposite orders, each by more than any stated margin, and it's otherwise too close to tell if one is within that margin. Signs are counted likewise. A percentage is null where the mean size is within the margin. Agreement between methods doesn't show that they're right.", "quantities": [{"quantity": "the reaction's energy, in eV", "methods_and_checks": ["Plane-wave PAW DFT. rev-vdW-DF2 made the structures and vibrations, from starts that learned potentials proposed, and r²SCAN+rVV10, optB88-vdW and RPBE are single points on those structures. optB88-vdW is close kin to rev-vdW-DF2, so their agreement shows little, and RPBE has no dispersion, so it binds large fragments too weakly. A star marks what is adsorbed. Each fragment is alone in its cell on a clean face, where a film that grows is crowded and rough. Energies are electronic, with no zero-point energy unless they say so. Against 9 binding energies of H, O and small molecules on Ru, Rh and Ir, derived from measurements, the mean absolute error was 0.33 eV (29% of the mean size) in rev-vdW-DF2, 0.49 (43%) in r²SCAN+rVV10, 0.33 (29%) in optB88-vdW and 0.29 (25%) in RPBE. In rev-vdW-DF2, all of them were too strong. RPBE's error is mostly that of NH₃ and two alkanes, which it binds too weakly or not at all. In rev-vdW-DF2, 7 differences between them of over 0.2 eV (0.61 on average) were 25% off, and 100% had the right sign. So rev-vdW-DF2 missed our pass mark (0.2 eV and 25%, with differences under 50% off and 85% right in sign). Trends between faces are barely tested. No measured case had a halogen, a precursor or a large ligand, or was on Mo or a compound. In all 26 whole reactions that were checked against tabulated enthalpies (of metal halides, carbonyls and RuO₄), all four methods put the way from the gaseous precursor to the film too far uphill, by a mean 1.6 to 1.9 eV a molecule (47% to 57% of the mean size). Their spread doesn't show this error, and how it's shared among the steps is unknown."], "members": [{"member": "Mo(110)", "rev-vdW-DF2": -0.02, "r²SCAN+rVV10": -0.06, "optB88-vdW": -0.1, "RPBE": -0.55}, {"member": "Mo(111)", "rev-vdW-DF2": -0.28, "r²SCAN+rVV10": -0.26, "optB88-vdW": -0.33, "RPBE": -0.49}, {"member": "Mo(321)", "rev-vdW-DF2": -0.2, "r²SCAN+rVV10": -0.17, "optB88-vdW": -0.19, "RPBE": -0.23}], "agreement": {"margin": 0.05, "all methods but RPBE": {"on_each_member's_sign": {"agree": 2, "disagree": 0, "too_close_to_tell": 1}, "on_each_pair's_order": {"agree": 3, "disagree": 0}}, "all methods": {"on_each_member's_sign": {"agree": 2, "disagree": 0, "too_close_to_tell": 1}, "on_each_pair's_order": {"agree": 1, "disagree": 2}}, "r²SCAN+rVV10 against rev-vdW-DF2": {"on_each_member's_sign": {"agree": 2, "disagree": 0, "too_close_to_tell": 1}, "on_each_pair's_order": {"agree": 3, "disagree": 0}, "mean_difference": 0.00333, "mean_absolute_difference_as_percent_of_the_mean_size": 18.0, "mean_absolute_difference_in_changes_between_members_as_percent_of_their_mean_size": 26.9}, "optB88-vdW against rev-vdW-DF2": {"on_each_member's_sign": {"agree": 2, "disagree": 0, "too_close_to_tell": 1}, "on_each_pair's_order": {"agree": 3, "disagree": 0}, "mean_difference": -0.04, "mean_absolute_difference_as_percent_of_the_mean_size": 28.0, "mean_absolute_difference_in_changes_between_members_as_percent_of_their_mean_size": 34.6}, "RPBE against rev-vdW-DF2": {"on_each_member's_sign": {"agree": 2, "disagree": 0, "too_close_to_tell": 1}, "on_each_pair's_order": {"agree": 1, "disagree": 2}, "mean_difference": -0.257, "mean_absolute_difference_as_percent_of_the_mean_size": 154.0, "mean_absolute_difference_in_changes_between_members_as_percent_of_their_mean_size": 192.3}}}, {"quantity": "the barrier, as the rise from the reactants to the highest of them, the top and the products, in eV", "methods_and_checks": ["Plane-wave PAW DFT. rev-vdW-DF2 made the structures and vibrations, from starts that learned potentials proposed, and r²SCAN+rVV10, optB88-vdW and RPBE are single points on those structures. optB88-vdW is close kin to rev-vdW-DF2, so their agreement shows little, and RPBE has no dispersion, so it binds large fragments too weakly. A star marks what is adsorbed. Each fragment is alone in its cell on a clean face, where a film that grows is crowded and rough. Energies are electronic, with no zero-point energy unless they say so. Against 15 barriers of small molecules on Ru, Rh, Ir and NiAl, derived from measurements (three are those of functionals that match molecular beams, one of them RPBE), the mean absolute error was 0.41 eV (46% of the mean size) in rev-vdW-DF2, 0.50 (55%) in r²SCAN+rVV10, 0.35 (39%) in optB88-vdW and 0.16 (18%) in RPBE. On average rev-vdW-DF2 put the 7 from the gas 0.56 eV (77%) too low, the 5 splittings on the surface 0.29 eV (31%) too low and the 3 recombinations 0.28 eV (22%) too high. In rev-vdW-DF2, 29 differences between them of over 0.2 eV (0.87 on average) were 58% off, and 86% had the right sign. So rev-vdW-DF2 missed our pass mark (0.2 eV and 25%, with differences under 50% off and 85% right in sign). RPBE met it. Trends between faces are barely tested. No measured case had a halogen, a precursor or a large ligand, or was on Mo or a silicide. In all 26 whole reactions that were checked against tabulated enthalpies (of metal halides, carbonyls and RuO₄), all four methods put the way from the gaseous precursor to the film too far uphill, by a mean 1.6 to 1.9 eV a molecule (47% to 57% of the mean size). Their spread doesn't show this error, and how it's shared among the steps is unknown."], "members": [{"member": "Mo(110)", "rev-vdW-DF2": 0.76, "r²SCAN+rVV10": 0.9, "optB88-vdW": 0.73, "RPBE": 0.76}, {"member": "Mo(111)", "rev-vdW-DF2": 0.53, "r²SCAN+rVV10": 0.65, "optB88-vdW": 0.52, "RPBE": 0.47}, {"member": "Mo(321)", "rev-vdW-DF2": 0.64, "r²SCAN+rVV10": 0.63, "optB88-vdW": 0.62, "RPBE": 0.43}], "agreement": {"margin": 0.05, "all methods but RPBE": {"on_each_member's_sign": {"agree": 3, "disagree": 0}, "on_each_pair's_order": {"agree": 2, "disagree": 0, "too_close_to_tell": 1}}, "all methods": {"on_each_member's_sign": {"agree": 3, "disagree": 0}, "on_each_pair's_order": {"agree": 2, "disagree": 0, "too_close_to_tell": 1}}, "r²SCAN+rVV10 against rev-vdW-DF2": {"on_each_member's_sign": {"agree": 3, "disagree": 0}, "on_each_pair's_order": {"agree": 2, "disagree": 0, "too_close_to_tell": 1}, "mean_difference": 0.0833, "mean_absolute_difference_as_percent_of_the_mean_size": 14.0, "mean_absolute_difference_in_changes_between_members_as_percent_of_their_mean_size": 65.2}, "optB88-vdW against rev-vdW-DF2": {"on_each_member's_sign": {"agree": 3, "disagree": 0}, "on_each_pair's_order": {"agree": 3, "disagree": 0}, "mean_difference": -0.02, "mean_absolute_difference_as_percent_of_the_mean_size": 3.1, "mean_absolute_difference_in_changes_between_members_as_percent_of_their_mean_size": 8.7}, "RPBE against rev-vdW-DF2": {"on_each_member's_sign": {"agree": 3, "disagree": 0}, "on_each_pair's_order": {"agree": 2, "disagree": 0, "too_close_to_tell": 1}, "mean_difference": -0.09, "mean_absolute_difference_as_percent_of_the_mean_size": 14.0, "mean_absolute_difference_in_changes_between_members_as_percent_of_their_mean_size": 91.3}}}]}